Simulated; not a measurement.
{"formula": "Sr4TeS3", "space_group": "R-3m", "property": "band gap under pressure", "method": {"name": "r²SCAN+rVV10, from cells of slightly less and more volume with the shape and atoms relaxed, at 0 K", "program": "dft", "known_error": "In our tests of r²SCAN on nine mostly stiff crystals without moments, the gap's dE/d ln V was on average 1.0 eV from the measured one and its dE/dP 7 meV per GPa, though a soft crystal's error per GPa can be many times that."}, "notes": ["The slopes leave out spin–orbit coupling, which can change them.", "The remaining notes are on the crystal's structure and ground state.", "The gap in r²SCAN+rVV10 is typically 20 to 30% too narrow, by our tests.", "With spin–orbit coupling a gap in r²SCAN+rVV10 is usually too narrow, so it needn't be nearer the real one than the gap without."], "structure": {"cell": {"a": 4.357, "c": 42.986}, "sites": [["Sr", "6c", 0, 0, 0.127], ["Sr", "6c", 0, 0, 0.3812], ["Te", "3a", 0, 0, 0], ["S", "3b", 0, 0, 0.5], ["S", "6c", 0, 0, 0.2459]], "relaxed_in": "r²SCAN+rVV10", "starting_structure": "a calculated one from the Alexandria database"}, "values": {"gap_slope_with_pressure_meV_per_GPa": -59.9, "gap_slope_with_log_volume_eV": 2.93, "least_direct_gap_slope_with_log_volume_eV": 2.25, "hydrostatic_bulk_modulus_GPa": 48.9}, "ground_state": {"method": "r²SCAN+rVV10", "program": "dft", "energy_above_hull_meV_per_atom": 31, "band_gap_eV": 1.8, "band_gap_with_spin_orbit_eV": 1.56, "magnetic_order": "none"}, "notes_on_the_results": {"notes": ["With 2% less and more volume (steps of 0.02 in ln V), and the shape and atoms relaxed, the pressure changes by +1.02 and −0.94 GPa, which is a bulk modulus of 48.9 GPa. Each 1% of volume changes a by 0.34% and c by 0.33%.", "The r²SCAN+rVV10 gap changes by −61 meV when squeezed and by +57 meV when stretched, so dE/d ln V is 2.93 eV and dE/dP is −59.9 meV per GPa.", "The least direct gap changes by −47 meV when squeezed and by +43 meV when stretched, so its dE/d ln V is 2.25 eV and its dE/dP is −46.0 meV per GPa."]}, "run_times": {"this_property": ["r²SCAN+rVV10 relaxation in a fixed cell, 5 runs (8 atoms, 196 k-points): from 8 s to 10 s (both of those: 3 steps) on 16 vCPUs (AMD EPYC), summing to 44 s.", "r²SCAN+rVV10 single point with band energies, 3 runs (8 atoms, 49 k-points, bands at 25 k-points): 8 to 10 s each on 4 vCPUs (AMD EPYC), summing to 27 s.", "Together these used 14 vCPU-minutes."]}}